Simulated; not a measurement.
{"formula": "Ag2Zn4Al5", "space_group": "Pbam", "property": "optical response and colour of a metal", "method": {"name": "r²SCAN", "program": "dft", "known_error": "In our tests on 21 metals, its reflectance near 633 nm missed the measured one by 4 percentage points in the median, but by 19 to 28 in copper, TiN and AuAl₂, and in an earlier test by 38 in VN."}, "notes": ["The spectrum is that of independent particles, without local fields or spin–orbit coupling. The free electrons' damping isn't calculated, but taken as 0.1 eV. The transitions between bands are smeared by 0.1 eV, and their lifetimes, which would smooth peaks and dips, are left out.", "A reflectance is a flat surface's at normal incidence, and the colour is that of its mirror reflection in daylight. They and ε are means over polarisations. The film is free-standing and has that mean ε, and the sunlight is AM1.5G. The sphere is far smaller than the wavelength, and a value for a range is a mean over photon energy.", "The lowest plasmon is taken as the first energy at which ε₁ rises through zero with an ε₂ under 2, or under 5 if that zero is sharp. The strongest peak of energy loss can lie far higher. Over 8 eV ε₁ often grazes zero, so the plasmon can be many eV wide, and another zero could have counted. Its energy hasn't been tested against measurement."], "values": {"unscreened_plasma_energy_of_free_electrons_eV": 6.75, "least_unscreened_plasma_energy_over_polarisations_eV": 5.22, "polarisation_of_plasmon_and_onset": "along c", "lowest_plasmon_eV": 13.96, "interband_onset_eV": null, "reflectance_percent": {"450 nm": 82, "550 nm": 81, "633 nm": 86, "650 nm": 86}, "permittivity_at_633_nm": {"ε1": -37, "ε2": 23}, "interband_ε2": {"0.5 eV": 235, "0.75 eV": 125, "1 eV": 75, "1.25 eV": 62, "1.5 eV": 45, "2 eV": 21, "3 eV": 9.5, "5 eV": 2.0}, "plasmonic_quality_−ε1/ε2_at_633_nm": 1.6, "colour_CIELAB": {"L*": 93, "a*": 2, "b*": 0, "C*": 2}, "sunlight_absorbed_by_an_opaque_piece_percent": 15, "daylight_through_a_10_nm_film_percent": 13, "width_of_hyperbolic_range_eV": 0.0, "absorption_of_a_small_sphere_in_water_um2_per_um3": {"400 to 700 nm": 5.9, "700 to 1350 nm": 1.2}, "mean_interband_ε2_from_800_to_2500_nm": 97}, "structure": {"cell": {"a": 6.129, "b": 14.905, "c": 3.884}, "sites": [["Ag", "4g", 0.0271, 0.2865, 0], ["Zn", "4g", 0.0987, 0.8822, 0], ["Zn", "4g", 0.1975, 0.5466, 0], ["Al", "2b", 0, 0, 0.5], ["Al", "4h", 0.095, 0.4156, 0.5], ["Al", "4h", 0.1956, 0.1765, 0.5]], "relaxed_in": "r²SCAN", "starting_structure": "a calculated one from the Alexandria database"}, "ground_state": {"method": "r²SCAN", "program": "dft", "energy_above_hull_meV_per_atom": 96, "magnetic_order": "none"}, "notes_on_the_results": {"notes": ["The free electrons' plasma energy is 6.75 eV (6.5 along a, 5.2 along b and 8.2 along c). The plasmon is given for light polarised along c, where the crystal conducts best. With the transitions between bands, the lowest plasmon lies at 13.96 eV, where that polarisation's ε₁ rises through zero and ε₂, with the free electrons' part, is 0.64.", "For light polarised along c, the ε₂ of the transitions between bands is already over 1 at 0.3 eV, the lowest energy that is looked at, so no onset is given. A clear window, in which it stays under 1 just above the plasmon, is looked for only where the plasmon lies under 5 eV.", "At 633 nm, depending on the polarisation, it reflects 90% along a, 82% along b and 86% along c, a contrast of 8 points.", "The absorption of a small sphere of it in water has no strong, clear peak between 0.5 and 5 eV, but rises to 96 μm² per μm³ by 5 eV. The sphere's plasmon needs ε₁ near −3.5 and a small ε₂."]}, "run_times": {"this_property": ["r²SCAN single point with independent-particle optics (22 atoms, 160 k-points, 80-point k-mesh for the optics, 213 bands, k·p interpolation between the k-points): 95 s on 16 vCPUs (Intel Xeon)."]}}